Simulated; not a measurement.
{"material": "amorphous Al₇₈B₂₂ oxide", "family": "silicate glasses and oxynitrides", "design": {"base": "Al", "second": "B", "second_percent": 22, "third": null, "third_percent": 0, "fourth": null, "fourth_percent": 0, "nitrogen": 0}, "nominal_atomic_percent": {"Al": 31.2, "B": 8.8, "O": 60.0}, "method": "One cell of this glass, which learned potentials quenched from the melt and DFT then relaxed. One cell's values scatter about the glass's. Springs kept the hot anions from pairing. So fast a quench leaves more disorder than a real glass has, and the composition may really crystallise or unmix. VASP then calculated the cells in r²SCAN+rVV10 at one k-point, without spin. A cell counts as relaxed if no force is over 0.15 eV/Å. A learned potential proposes how the ions follow a strain or a field, and directions in which it slides are pinned. That can leave one cell's modulus a fifth too high. The moduli are Voigt's averages, an upper bound. Neighbours are counted within 1.32 times the cation's usual distance to its three nearest anions, and their means are over the cations. The mean bond length averages each kind of bond's median. The formation energy is from the elements' crystals and molecules, whose runs had their own cutoff and k-meshes, with no correction. The electrons' responses are plain r²SCAN's. The spectrum is of independent electrons on a finer mesh, with the empty bands raised by HSE06's shift. Tauc's line is fitted where α is 30,000 to 200,000 per cm, and no gap is given where it ends well below the cells' lowest transitions. The index is at 633 nm, from ε∞ in a finite field, with that spectrum's dispersion.", "check_against_measurements": {"summary": "Against measurements on dense films and bulk glasses of oxides and oxynitrides, this method's mean error, and its root-mean-square error in a change, were: density 1% low and 5% (45 cases); Young's modulus 18% low and 21% (29 cases); index 1% high and 3% (34 cases); dielectric constant κ 3% low and 37% (76 cases); Tauc gap 13% low and 23% (31 cases, and 1 with no value). Over amorphous materials of all sorts, they were 1% high and 2% for 50 bond lengths, and 1% high and 13% for 53 coordination numbers. No formation energy or thermal conductivity was compared.", "properties": {"density": {"bar": "met", "least_change_taken_as_resolved": "12%"}, "Young's modulus": {"bar": "missed, with an error in a change of 21% (23% among films), against a bar of 11% and 64% for predicting no change", "least_change_taken_as_resolved": "26%"}, "refractive index": {"bar": "missed, with an error in a change of 4.1% among films, against a bar of 3.5% and 19% for predicting no change", "least_change_taken_as_resolved": "7%"}, "dielectric constant κ": {"bar": "missed, with an error in a change of 37% (45% among films), against a bar of 15% and 90% for predicting no change", "least_change_taken_as_resolved": "45%"}, "Tauc gap": {"bar": "missed, with an error in a change of 23%, against a bar of 9% and 39% for predicting no change", "least_change_taken_as_resolved": "26%"}, "mean bond length": {"bar": "missed, with an error in a change of 2.7% among films, against a bar of 2% and 22% for predicting no change", "least_change_taken_as_resolved": "4%"}, "mean coordination number": {"bar": "missed, with an error in a change of 13% (15% among films), against a bar of 10% and 69% for predicting no change", "least_change_taken_as_resolved": "17%"}}}, "atoms_in_the_cell": {"Al": 32, "B": 8, "O": 60}, "density_g_per_cm3": 3.126, "youngs_modulus_gpa": 168.229, "mean_coordination": 4.45, "mean_bond_length_angstrom": 1.762, "formation_energy_ev_per_atom": -3.071, "static_dielectric_constant": 8.03, "refractive_index": 1.674, "tauc_gap_ev": 5.881, "bulk_modulus_gpa": 137.664, "shear_modulus_gpa": 64.886, "electronic_dielectric_constant": 2.763, "hse06_gap_between_levels_at_gamma_ev": 5.736, "failures": [], "structure_from_the_learned_potential": {"cubic_cell_side_angstrom": 10.057, "positions_angstrom": {"Al": [[0.042, 9.58, 6.205], [2.767, 9.483, 6.299], [7.62, 3.791, 3.573], [3.53, 7.002, 5.316], [4.083, 2.498, 5.886], [0.606, 0.654, 3.276], [7.352, 5.427, 0.565], [0.915, 7.732, 4.431], [1.426, 1.737, 0.93], [8.366, 6.462, 2.818], [8.851, 9.868, 0.526], [2.068, 3.985, 5.383], [6.647, 7.396, 5.242], [3.499, 6.744, 1.591], [4.717, 0.823, 8.687], [9.017, 6.685, 7.002], [8.784, 2.401, 6.711], [0.107, 4.205, 8.907], [0.327, 7.124, 1.309], [7.494, 9.562, 7.414], [6.106, 1.082, 1.781], [7.148, 4.912, 7.676], [7.086, 2.161, 9.163], [2.099, 9.108, 9.953], [4.193, 7.751, 8.476], [6.317, 8.389, 2.136], [5.155, 0.089, 5.422], [8.997, 2.647, 1.111], [1.718, 1.833, 7.936], [3.53, 3.38, 2.596], [3.439, 9.564, 2.774], [5.341, 5.603, 3.254]], "B": [[5.743, 2.51, 3.674], [6.915, 8.139, 9.469], [4.084, 4.978, 6.883], [9.749, 3.015, 4.107], [9.704, 5.355, 4.788], [4.798, 5.444, 9.285], [3.585, 3.114, 9.869], [1.846, 6.34, 9.427]], "O": [[2.866, 2.857, 0.999], [0.263, 8.714, 0.568], [5.151, 9.769, 2.416], [4.834, 2.256, 2.594], [5.002, 7.21, 2.452], [3.621, 9.615, 4.594], [7.734, 3.66, 0.321], [2.179, 7.579, 8.917], [3.788, 9.434, 9.134], [5.888, 3.939, 4.058], [2.45, 2.867, 6.636], [7.02, 2.118, 3.024], [1.456, 5.302, 8.678], [7.342, 6.243, 6.472], [2.176, 0.754, 2.418], [9.218, 3.383, 2.796], [8.744, 0.673, 6.675], [8.902, 5.382, 8.225], [8.505, 1.404, 9.859], [2.509, 7.193, 3.909], [2.834, 8.479, 1.478], [0.026, 6.354, 5.612], [0.54, 4.348, 4.575], [4.103, 0.768, 6.756], [3.435, 2.194, 8.844], [9.882, 1.091, 1.737], [7.315, 7.69, 3.567], [1.429, 0.451, 6.898], [8.618, 3.046, 5.057], [5.672, 1.591, 0.107], [5.441, 1.749, 4.896], [8.95, 6.111, 1.087], [8.477, 5.353, 4.22], [6.39, 0.831, 7.983], [4.857, 3.898, 6.72], [0.584, 2.017, 4.308], [4.325, 5.843, 7.911], [4.315, 6.589, 10.004], [7.43, 9.79, 1.634], [3.03, 5.384, 6.017], [6.841, 7.444, 0.604], [7.48, 3.183, 7.66], [0.146, 9.415, 4.326], [6.283, 5.359, 9.152], [1.775, 6.239, 0.793], [7.979, 8.978, 9.195], [6.469, 9.067, 5.842], [6.022, 8.09, 8.446], [3.823, 5.087, 2.434], [0.43, 3.225, 0.318], [10.046, 7.111, 3.032], [6.938, 5.297, 2.33], [3.88, 8.112, 6.694], [4.323, 4.21, 9.786], [5.182, 6.481, 4.873], [8.904, 8.383, 6.893], [0.162, 2.87, 7.721], [1.436, 8.309, 6.029], [3.182, 3.195, 4.315], [1.492, 0.746, 9.545]]}}, "structure_relaxed_by_dft": {"cubic_cell_side_angstrom": 10.048, "positions_angstrom": {"Al": [[0.043, 9.567, 6.203], [2.769, 9.477, 6.298], [7.616, 3.786, 3.579], [3.517, 7.003, 5.311], [4.082, 2.492, 5.893], [0.598, 0.644, 3.274], [7.347, 5.415, 0.562], [0.916, 7.72, 4.424], [1.421, 1.736, 0.931], [8.347, 6.455, 2.808], [8.846, 9.861, 0.524], [2.066, 3.974, 5.374], [6.64, 7.387, 5.243], [3.487, 6.746, 1.605], [4.715, 0.825, 8.67], [9.017, 6.675, 7.004], [8.775, 2.397, 6.708], [0.117, 4.203, 8.898], [0.323, 7.116, 1.312], [7.488, 9.551, 7.409], [6.099, 1.084, 1.779], [7.142, 4.904, 7.669], [7.076, 2.16, 9.158], [2.102, 9.107, 9.941], [4.183, 7.744, 8.466], [6.309, 8.393, 2.141], [5.157, 0.086, 5.415], [8.984, 2.641, 1.106], [1.713, 1.829, 7.933], [3.528, 3.38, 2.593], [3.433, 9.554, 2.777], [5.335, 5.605, 3.254]], "B": [[5.737, 2.51, 3.675], [6.907, 8.135, 9.463], [4.08, 4.979, 6.88], [9.748, 3.016, 4.104], [9.695, 5.355, 4.775], [4.799, 5.448, 9.285], [3.591, 3.112, 9.864], [1.853, 6.332, 9.415]], "O": [[2.861, 2.855, 1.001], [0.258, 8.709, 0.575], [5.144, 9.767, 2.422], [4.832, 2.26, 2.585], [4.994, 7.214, 2.458], [3.618, 9.606, 4.592], [7.717, 3.648, 0.322], [2.175, 7.576, 8.904], [3.783, 9.43, 9.12], [5.882, 3.944, 4.057], [2.445, 2.859, 6.63], [7.02, 2.114, 3.024], [1.476, 5.283, 8.672], [7.34, 6.232, 6.467], [2.172, 0.751, 2.417], [9.208, 3.38, 2.788], [8.742, 0.671, 6.669], [8.902, 5.374, 8.221], [8.499, 1.402, 9.843], [2.51, 7.18, 3.886], [2.835, 8.482, 1.471], [0.024, 6.352, 5.606], [0.545, 4.347, 4.561], [4.102, 0.768, 6.748], [3.436, 2.196, 8.834], [9.874, 1.094, 1.734], [7.299, 7.68, 3.568], [1.429, 0.444, 6.897], [8.611, 3.05, 5.06], [5.659, 1.586, 0.105], [5.434, 1.747, 4.893], [8.942, 6.102, 1.079], [8.465, 5.349, 4.208], [6.387, 0.83, 7.973], [4.859, 3.897, 6.722], [0.588, 2.011, 4.304], [4.319, 5.849, 7.908], [4.305, 6.59, 10.005], [7.422, 9.787, 1.63], [3.025, 5.379, 6.007], [6.834, 7.439, 0.611], [7.471, 3.177, 7.654], [0.138, 9.396, 4.323], [6.286, 5.363, 9.143], [1.773, 6.236, 0.798], [7.975, 8.975, 9.186], [6.468, 9.057, 5.842], [6.016, 8.086, 8.433], [3.823, 5.084, 2.429], [0.428, 3.219, 0.313], [10.03, 7.098, 3.034], [6.924, 5.292, 2.323], [3.881, 8.108, 6.688], [4.336, 4.204, 9.783], [5.174, 6.478, 4.872], [8.9, 8.372, 6.893], [0.158, 2.869, 7.713], [1.447, 8.295, 6.017], [3.184, 3.187, 4.31], [1.492, 0.745, 9.534]]}}, "run_times": ["melt and quench on the learned potential PET-MAD-S 1.6 (with VASP's single points, to correct its pressure), 5 runs (100 atoms): 4,988 to 9,045 s each on 4 vCPUs (AMD EPYC, Intel Xeon).", "r²SCAN+rVV10 relaxation in VASP, 6 runs (100 atoms): 160 to 607 s each on 16 vCPUs (AMD EPYC, Intel Xeon).", "r²SCAN response to a field in VASP, 4 runs (100 atoms): 339 to 872 s each on 16 vCPUs (AMD EPYC, Intel Xeon).", "r²SCAN+rVV10 force constants in VASP, 4 runs (100 atoms): 361 to 646 s each on 16 vCPUs (AMD EPYC, Intel Xeon).", "r²SCAN+rVV10 elastic constants in VASP, 6 runs (100 atoms): 499 to 1,619 s each on 16 vCPUs (AMD EPYC).", "HSE06 levels in VASP, 4 runs (100 atoms): 66 to 142 s each on 16 vCPUs (AMD EPYC, Intel Xeon).", "r²SCAN optical spectrum in VASP, 4 runs (100 atoms): 233 to 579 s each on 16 vCPUs (AMD EPYC, Intel Xeon).", "melt and quench on the learned potential PET-MAD-S 1.6 (100 atoms): 7,659 s on 4 vCPUs (AMD EPYC)."]}